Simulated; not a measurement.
{"material": "amorphous SiO₂/largely crystalline HfO₂ with an oxide layer of 50% B and 50% In", "family": "dipole layers between amorphous silica and largely crystalline hafnia", "design": {"dopant": "B", "codopant": "In", "share": 50}, "added_cations_1e14_per_cm2": {"B": 3.63, "In": 3.63}, "method": "Learned potentials made this structure. NEP89 quenched the two films, and PET-MAD relaxed them, and then, with every mass set to 25 u, melted the middle of the stack at 5000 K, held it at 3200 K for 4.5 ps, cooled it to 1400 K in 9 ps and then to 100 K, and relaxed it. r²SCAN at 500 eV (PAW, Γ point, dipole correction) then relaxed it for up to 12 steps, towards 0.12 eV/Å. Atoms tagged 0 stayed where the potentials put them, and those tagged 2 moved as one body. The undoped stacks' and crystalline oxides' values were calculated beforehand in the DFT code, with the same PAW files. A threshold shift is the vacuum step of a blank, which is the same stack with a layer of HfO₂, less this stack's.", "check_against_measurements": "This method missed its check: for six elements, differences between mean shifts were 0.32 V off, where 0.25 was allowed and predicting no change gives 0.44. That supports a large change's direction, and not its size. The other quantities are unchecked. No measured shift was compared for B. No measured shift was compared for In.", "limits": "There is no silicon channel, gate metal or fixed charge, and the layer was put at the interface by hand. The potentials have no explicit long-range electrostatics. PET-MAD's energies favour large dipoles more than r²SCAN's do, so it probably exaggerates differences between layers. The slab's free faces can set its gap. The melt's height is fixed by an assumed volume for each oxide, which the added thickness mostly repeats.", "note": "This is one small glass. Its step scatters from glass to glass by 0.6 to 1.2 V, depending on the layer, so only the mean of many is a prediction. A state's shares are as the DFT code divides it among the atoms, and another division would give other shares.", "zero_of_the_shifts": "The blank only adds HfO₂ to HfO₂, which should shift nothing, yet its vacuum step lies 0.26 ± 0.05 V from that of the stack with no layer, for an unknown cause. So the zero of these shifts is unsure by about that much, and those from the blank were mostly more negative than the measured ones. This layer's mean shift is negative from the blank and positive from the stack with no layer, so the calculation doesn't show which way it moves a threshold.", "threshold_shift_of_all_cells_V": {"mean": -0.071, "standard_error": 0.074, "cells": 126, "mean_from_the_stack_with_no_layer": 0.189}, "r2SCAN": {"vacuum_step_hafnia_less_silica_eV": -0.98, "slab_gap_eV": 3.373, "highest_filled_state_shares": {"O": 0.95, "Si": 0.0, "Hf": 0.05, "In": 0.0, "B": 0.0}, "lowest_empty_state_shares": {"O": 0.54, "Si": 0.01, "Hf": 0.07, "In": 0.35, "B": 0.03}, "threshold_shift_V": -0.59, "largest_force_left_eV_per_angstrom": 0.084, "dopants": {"B": {"effective_coordination_number": 2.98, "oxygen_bond_angstrom": 1.378, "share_of_its_oxygens_on_Si": 0.08, "share_of_its_oxygens_on_Hf": 0.67}, "In": {"effective_coordination_number": 4.36, "oxygen_bond_angstrom": 2.1, "share_of_its_oxygens_on_Si": 0.07, "share_of_its_oxygens_on_Hf": 0.73}}, "Si_O_Si_bridges": 47, "oxygens_on_one_Si": 2, "O_O_bonds": 0}, "structure_from_the_learned_potentials": {"cell_angstrom": [10.5, 10.5, 29.0], "elements": "O Si Si O O Si Si O O Si O O O O O O Si Si O O O O O Si O O O O O Si O O Si Si Si O O O O O Si O Si O O Si O Si O O O O O O Si Si Si O Si O Si O O O O O Si Si Si O O O O O O O Hf O O Hf Hf O Hf O Hf O O Hf O O O Hf O O Hf O Hf O O Hf O O O O Hf O O O Hf Hf O O O Hf O Hf O Hf O O O Hf O Hf O Hf O O O Hf O O Hf O O Hf O Hf O O O Hf O O In B In O O O O B O O O In O B B In O O O O", "tags": "01110110100100100000110011110000010110001101001101000110001101001101100012212112121121211212222111121122221221122221211121122112121112212211212211111111111111111111", "positions_angstrom": [[3.617, 1.126, 7.431], [0.269, 0.721, 11.583], [7.883, 0.697, 11.856], [7.946, 0.811, 10.238], [2.63, 7.328, 5.604], [6.981, 5.65, 11.626], [3.152, 1.377, 11.54], [6.095, 4.151, 5.841], [7.098, 6.916, 12.661], [1.507, 3.139, 6.227], [9.418, 0.23, 6.058], [1.985, 8.441, 9.947], [2.141, 4.634, 5.988], [0.182, 6.115, 6.05], [6.09, 2.88, 10.202], [10.441, 2.784, 5.895], [6.279, 2.517, 6.032], [1.749, 6.162, 6.38], [7.219, 9.412, 6.91], [8.988, 1.961, 7.981], [3.652, 10.415, 11.996], [9.392, 1.054, 12.406], [2.459, 2.173, 5.33], [8.832, 9.543, 7.011], [6.321, 4.333, 12.339], [4.696, 8.232, 11.212], [8.526, 7.972, 10.775], [2.336, 8.083, 12.451], [9.32, 8.074, 6.615], [2.61, 7.685, 8.7], [4.846, 8.746, 6.371], [6.202, 2.205, 7.63], [6.778, 5.261, 6.832], [8.045, 8.208, 12.329], [9.443, 6.507, 6.986], [0.013, 1.205, 10.053], [6.785, 1.734, 12.437], [1.699, 2.822, 7.822], [9.465, 6.393, 8.618], [7.808, 2.2, 5.58], [1.185, 8.213, 11.318], [5.971, 6.106, 10.459], [3.26, 8.761, 6.148], [0.27, 6.888, 11.015], [5.09, 1.649, 5.315], [9.194, 1.832, 6.356], [2.988, 1.58, 9.932], [3.808, 8.843, 12.423], [9.324, 9.931, 8.509], [8.467, 5.414, 10.937], [3.969, 6.852, 9.014], [2.619, 8.9, 7.625], [6.53, 4.688, 8.332], [0.384, 9.592, 11.642], [5.816, 2.87, 11.788], [3.077, 2.262, 8.458], [6.088, 8.315, 7.277], [6.265, 6.781, 6.787], [9.335, 6.635, 10.246], [1.605, 1.482, 12.122], [3.602, 1.123, 5.8], [4.245, 2.495, 12.07], [8.343, 5.433, 6.487], [1.749, 6.509, 7.988], [7.436, 9.711, 12.362], [9.183, 8.122, 13.502], [5.746, 3.326, 8.709], [9.182, 0.891, 9.184], [5.178, 7.397, 9.942], [5.972, 8.356, 8.91], [3.092, 10.142, 5.297], [4.138, 3.494, 8.558], [4.53, 8.602, 13.814], [0.288, 7.927, 21.679], [0.336, 9.678, 23.634], [3.704, 3.165, 16.87], [1.702, 9.676, 22.159], [4.353, 8.407, 17.683], [0.628, 2.172, 17.677], [6.951, 2.67, 22.178], [2.664, 9.426, 18.379], [5.54, 0.925, 21.689], [0.201, 0.951, 19.469], [9.494, 7.38, 17.683], [9.543, 4.421, 23.27], [0.63, 10.087, 17.885], [8.395, 9.674, 23.699], [10.144, 3.509, 16.397], [5.051, 6.017, 16.093], [8.062, 4.42, 21.891], [2.457, 6.716, 15.62], [6.951, 6.171, 22.177], [3.138, 9.675, 23.693], [8.397, 6.174, 23.699], [1.702, 2.676, 22.156], [6.871, 9.49, 19.788], [10.465, 8.097, 19.46], [4.224, 6.262, 19.511], [4.222, 9.677, 19.783], [6.954, 9.672, 22.173], [1.425, 9.659, 20.088], [6.493, 2.747, 19.985], [5.581, 2.67, 23.65], [5.536, 4.419, 21.691], [1.701, 6.177, 22.159], [2.817, 7.927, 21.875], [1.386, 4.726, 17.393], [8.066, 7.922, 21.886], [9.541, 7.923, 23.269], [2.249, 3.147, 18.369], [9.576, 6.404, 19.98], [5.537, 7.916, 21.69], [8.396, 2.67, 23.703], [9.543, 0.923, 23.268], [5.582, 6.168, 23.65], [5.38, 7.915, 19.393], [0.286, 4.425, 21.678], [8.311, 5.964, 18.581], [0.568, 1.943, 15.044], [9.011, 1.883, 19.524], [0.338, 2.676, 23.635], [7.663, 2.388, 18.278], [8.871, 4.124, 17.999], [4.284, 4.424, 23.271], [5.58, 9.672, 23.64], [5.272, 4.616, 19.677], [6.21, 4.702, 17.811], [2.82, 0.924, 21.873], [1.428, 2.483, 20.073], [4.284, 7.923, 23.271], [1.572, 7.617, 18.278], [9.215, 9.698, 19.679], [4.803, 1.223, 19.64], [2.815, 4.428, 21.875], [0.337, 6.174, 23.636], [4.11, 1.169, 16.334], [0.29, 0.93, 21.677], [4.286, 0.923, 23.27], [5.636, 0.381, 15.398], [3.928, 3.111, 19.649], [8.068, 0.922, 21.883], [0.638, 6.703, 16.535], [3.139, 2.675, 23.686], [3.139, 6.177, 23.69], [4.042, 8.068, 15.665], [1.839, 2.494, 14.752], [7.566, 0.41, 15.817], [8.427, 2.269, 16.307], [2.829, 9.933, 16.266], [6.605, 7.014, 17.653], [0.305, 8.379, 15.249], [5.926, 5.912, 17.134], [3.133, 1.031, 18.304], [5.698, 1.478, 17.892], [9.232, 10.036, 15.0], [3.268, 4.842, 15.77], [6.8, 6.16, 20.043], [9.69, 8.794, 14.564], [7.985, 9.929, 19.092], [0.736, 0.034, 15.906], [1.828, 3.847, 14.669], [9.944, 5.349, 15.729], [7.922, 0.134, 17.913], [2.94, 1.698, 14.777]]}, "structure_after_r2SCAN": {"cell_angstrom": [10.5, 10.5, 29.0], "elements": "O Si Si O O Si Si O O Si O O O O O O Si Si O O O O O Si O O O O O Si O O Si Si Si O O O O O Si O Si O O Si O Si O O O O O O Si Si Si O Si O Si O O O O O Si Si Si O O O O O O O Hf O O Hf Hf O Hf O Hf O O Hf O O O Hf O O Hf O Hf O O Hf O O O O Hf O O O Hf Hf O O O Hf O Hf O Hf O O O Hf O Hf O Hf O O O Hf O O Hf O O Hf O Hf O O O Hf O O In B In O O O O B O O O In O B B In O O O O", "tags": "01110110100100100000110011110000010110001101001101000110001101001101100012212112121121211212222111121122221221122221211121122112121112212211212211111111111111111111", "positions_angstrom": [[3.617, 1.126, 7.431], [0.284, 0.735, 11.562], [7.892, 0.715, 11.836], [7.95, 0.84, 10.222], [2.63, 7.328, 5.604], [6.986, 5.665, 11.617], [3.155, 1.399, 11.532], [6.095, 4.151, 5.841], [7.082, 6.939, 12.638], [1.507, 3.139, 6.227], [9.418, 0.23, 6.058], [1.98, 8.444, 9.939], [2.141, 4.634, 5.988], [0.182, 6.115, 6.05], [6.101, 2.884, 10.198], [10.441, 2.784, 5.895], [6.279, 2.517, 6.032], [1.749, 6.162, 6.38], [7.219, 9.412, 6.91], [8.988, 1.961, 7.981], [3.639, 10.431, 11.967], [9.402, 1.059, 12.375], [2.459, 2.173, 5.33], [8.832, 9.543, 7.011], [6.333, 4.346, 12.328], [4.706, 8.25, 11.191], [8.526, 7.986, 10.757], [2.365, 8.087, 12.44], [9.32, 8.074, 6.615], [2.61, 7.685, 8.7], [4.846, 8.746, 6.371], [6.202, 2.205, 7.63], [6.778, 5.261, 6.832], [8.021, 8.234, 12.302], [9.443, 6.507, 6.986], [0.034, 1.194, 10.026], [6.816, 1.765, 12.437], [1.699, 2.822, 7.822], [9.465, 6.393, 8.618], [7.808, 2.2, 5.58], [1.201, 8.224, 11.322], [5.969, 6.105, 10.449], [3.26, 8.761, 6.148], [0.271, 6.908, 11.024], [5.09, 1.649, 5.315], [9.194, 1.832, 6.356], [2.996, 1.582, 9.925], [3.826, 8.868, 12.397], [9.324, 9.931, 8.509], [8.472, 5.429, 10.938], [3.969, 6.852, 9.014], [2.619, 8.9, 7.625], [6.53, 4.688, 8.332], [0.418, 9.611, 11.653], [5.832, 2.883, 11.782], [3.077, 2.262, 8.458], [6.088, 8.315, 7.277], [6.265, 6.781, 6.787], [9.343, 6.647, 10.245], [1.606, 1.52, 12.097], [3.602, 1.123, 5.8], [4.261, 2.508, 12.057], [8.343, 5.433, 6.487], [1.749, 6.509, 7.988], [7.409, 9.736, 12.317], [9.144, 8.17, 13.477], [5.746, 3.326, 8.709], [9.19, 0.893, 9.179], [5.179, 7.397, 9.937], [5.972, 8.356, 8.91], [3.092, 10.142, 5.297], [4.138, 3.494, 8.558], [4.579, 8.656, 13.773], [0.263, 8.12, 21.557], [0.312, 9.872, 23.512], [3.673, 3.291, 16.728], [1.678, 9.87, 22.037], [4.31, 8.561, 17.605], [0.591, 2.33, 17.546], [6.926, 2.863, 22.055], [2.616, 9.578, 18.29], [5.515, 1.118, 21.567], [0.15, 1.128, 19.357], [9.444, 7.555, 17.571], [9.518, 4.614, 23.147], [0.58, 10.24, 17.787], [8.37, 9.868, 23.577], [10.092, 3.643, 16.258], [4.967, 6.139, 16.007], [8.038, 4.613, 21.768], [2.391, 6.853, 15.488], [6.926, 6.364, 22.055], [3.113, 9.868, 23.571], [8.372, 6.367, 23.577], [1.677, 2.869, 22.034], [6.82, 9.691, 19.66], [10.408, 8.277, 19.346], [4.188, 6.434, 19.427], [4.171, 9.842, 19.696], [6.93, 9.865, 22.051], [1.379, 9.843, 19.974], [6.458, 2.936, 19.863], [5.556, 2.863, 23.528], [5.511, 4.613, 21.569], [1.676, 6.37, 22.037], [2.792, 8.12, 21.753], [1.384, 4.896, 17.284], [8.041, 8.115, 21.764], [9.516, 8.116, 23.147], [2.217, 3.29, 18.25], [9.507, 6.586, 19.865], [5.512, 8.109, 21.568], [8.371, 2.863, 23.58], [9.519, 1.117, 23.146], [5.557, 6.362, 23.528], [5.344, 8.084, 19.304], [0.261, 4.619, 21.555], [8.271, 6.129, 18.45], [0.452, 2.026, 14.914], [8.966, 2.068, 19.407], [0.314, 2.869, 23.512], [7.617, 2.571, 18.165], [8.839, 4.288, 17.872], [4.26, 4.617, 23.149], [5.556, 9.866, 23.518], [5.231, 4.784, 19.572], [6.174, 4.86, 17.707], [2.795, 1.118, 21.751], [1.395, 2.654, 19.946], [4.26, 8.116, 23.149], [1.524, 7.766, 18.198], [9.163, 9.883, 19.589], [4.762, 1.379, 19.529], [2.791, 4.622, 21.753], [0.312, 6.367, 23.513], [4.058, 1.298, 16.22], [0.266, 1.123, 21.555], [4.261, 1.116, 23.148], [5.588, 0.558, 15.268], [3.893, 3.28, 19.519], [8.043, 1.116, 21.76], [0.601, 6.834, 16.451], [3.114, 2.869, 23.564], [3.114, 6.37, 23.568], [3.997, 8.169, 15.609], [1.723, 2.58, 14.651], [7.514, 0.577, 15.716], [8.366, 2.443, 16.172], [2.785, 10.044, 16.177], [6.555, 7.168, 17.518], [0.28, 8.512, 15.172], [5.869, 6.062, 17.025], [3.093, 1.182, 18.19], [5.657, 1.612, 17.785], [9.152, 10.116, 14.947], [3.166, 4.966, 15.654], [6.763, 6.35, 19.919], [9.632, 8.89, 14.518], [7.947, 10.117, 18.98], [0.694, 0.148, 15.804], [1.706, 3.936, 14.605], [9.904, 5.5, 15.634], [7.904, 0.312, 17.797], [2.822, 1.782, 14.688]]}, "run_times": ["melt and quench of 2 cells with the learned potential PET-MAD, 64 runs (164 atoms): 2,041 to 6,182 s each on 4 vCPUs (AMD EPYC, Intel Xeon).", "r²SCAN relaxation, 128 runs (164 atoms): 115 to 1,090 s each on 16 vCPUs (AMD EPYC, Intel Xeon).", "HSE06 single point, 4 runs (164 atoms): 442 to 849 s each on 16 vCPUs (AMD EPYC, Intel Xeon)."]}